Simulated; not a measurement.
{"formula": "MgRuSn", "space_group": "Imma", "property": "Bader charges", "method": {"name": "r²SCAN, with Bader's analysis of the density", "program": "our DFT code", "known_error": "In our tests on over 100 crystals, our DFT code's and VASP's mean charges of an element differed by 0.01 e in the median, and by about 0.3 e at most, in perchlorates, where our DFT code's match a calculation with all the electrons."}, "notes": ["A Bader charge is not an oxidation state: in a salt it's usually smaller, and in an alloy it also counts how the atoms share the space.", "Our own script averages the atoms' charges, and gives any maximum of the density on a bond between two like atoms of a non-metal or metalloid to those atoms.", "Electrons between the atoms, as in an electride, count as an atom's unless the density has a maximum there.", "The values leave out spin–orbit coupling."], "values": {"mean_charges_e": {"Mg": 1.55, "Ru": -1.47, "Sn": -0.08}, "mean_basin_volumes_Å3": {"Mg": 6.8, "Ru": 26.7, "Sn": 26.9}}, "structure": {"cell": {"a": 6.001, "b": 6.418, "c": 6.271}, "sites": [["Mg", "4a", 0, 0, 0], ["Ru", "4c", 0.25, 0.25, 0.25], ["Sn", "4b", 0, 0, 0.5]], "relaxed_in": "r²SCAN", "starting_structure": "a calculated one from the Alexandria database"}, "ground_state": {"method": "r²SCAN", "program": "our DFT code", "energy_above_hull_meV_per_atom": 55, "magnetic_order": "none"}, "notes_on_the_results": {"notes": ["The remaining notes are on the crystal's structure and ground state.", "The crystal lies 55 meV per atom above another structure of this formula, one from OQMD in space group P4/nmm."]}, "run_times": {"this_property": ["Our DFT code, r²SCAN single point with Bader charges (6 atoms, 9×9×9 k-mesh): 28 s on 4 vCPUs (Intel Xeon)."]}}